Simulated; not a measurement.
{"formula": "(NH4)3Fe(PO3F)2F2", "space_group": "P2_1/m", "property": "effective masses", "method": {"name": "r²SCAN+U+rVV10 without spin–orbit coupling or phonons, as the bare bands' conductivity masses, averaged over each edge's carriers at 300 K", "program": "The DFT code and BoltzTraP2 26.3.1"}, "notes": ["A carrier's mass is the harmonic mean over directions.", "The distance to the next band is the least at one k-point, among the states within 0.1 eV of the edge.", "The moments are held in their order, which a real crystal may have lost at 300 K. Another order, even of nearly the same energy, can halve or double a heavy mass.", "Values are capped at 50 mₑ. A heavier mass is only rough, and the interpolation's noise can make it far too light.", "These masses can depend strongly on the U, and with the same U two codes differed by a quarter in one of our tests. Real carriers in such a crystal may hop as small polarons, which are left out.", "The remaining notes are on the crystal's structure and ground state.", "In our tests on oxides, the gap in r²SCAN with a U missed measured ones by 0.5 eV on average, and was about as often too wide as too narrow.", "r²SCAN+U+rVV10 can choose the wrong magnetic order, or give one to a crystal that really has none."], "caution": "Some of these results are doubtful; see the notes after them.", "structure": {"cell": {"a": 7.945, "b": 5.239, "c": 12.054, "beta": 104.55}, "sites": [["N", "2e", 0.1409, 0.25, 0.4289], ["N", "2e", 0.3746, 0.25, 0.0767], ["N", "2e", 0.7685, 0.25, 0.7568], ["H", "2e", 0.2307, 0.25, 0.3788], ["H", "2e", 0.2656, 0.25, 0.1093], ["H", "2e", 0.3358, 0.25, 0.9889], ["H", "2e", 0.6542, 0.25, 0.7832], ["H", "2e", 0.7402, 0.25, 0.6699], ["H", "2e", 1.0169, 0.25, 0.3791], ["H", "4f", 0.1619, 0.0947, 0.4823], ["H", "4f", 0.1612, 0.5876, 0.214], ["H", "4f", 0.446, 0.0887, 0.1058], ["Fe", "2e", 0.2452, 0.25, 0.7399], ["P", "2e", 0.5968, 0.25, 0.3773], ["P", "2e", 0.8835, 0.25, 0.1232], ["O", "2e", 0.0775, 0.25, 0.1693], ["O", "2e", 0.4092, 0.25, 0.3165], ["O", "4f", 0.2069, 0.5095, 0.8532], ["O", "4f", 0.2996, 0.5123, 0.6342], ["F", "2e", 0.0144, 0.25, 0.6458], ["F", "2e", 0.4864, 0.25, 0.8395], ["F", "2e", 0.6051, 0.25, 0.5114], ["F", "2e", 0.8491, 0.25, -0.0122]], "relaxed_in": "r²SCAN+U+rVV10 (U = 2.5 eV on Fe)", "starting_structure": "a calculated one from the Materials Cloud three-dimensional crystals database, as copied in the data set Massive Atomic Diversity"}, "values": {"electron_mass_mₑ": "over 50", "electron_masses_by_direction_mₑ": {"along b": "over 50", "across that direction": "over 50"}, "electron_density_of_states_mass_mₑ": 25, "effective_density_of_conduction_states_at_300_K_per_cm3": 3.2e+21, "distance_to_the_next_conduction_band_of_its_spin_eV": 0.0, "hole_mass_mₑ": 4.3, "hole_masses_by_direction_mₑ": {"along b": 1.4, "along a": "over 50", "normal to the ab plane": "over 50"}, "hole_density_of_states_mass_mₑ": 10, "effective_density_of_valence_states_at_300_K_per_cm3": 8.1e+20, "distance_to_the_next_valence_band_of_its_spin_eV": 0.0}, "ground_state": {"method": "r²SCAN+U+rVV10", "program": "dft", "energy_above_hull_meV_per_atom": 0, "magnetic_order": "antiferromagnetic"}, "notes_on_the_results": {"notes": ["Electrons: 86 mₑ along b and over 11000 across that direction, with a harmonic mean of 260. Their density-of-states mass, with all bands and valleys, is 25.2 mₑ. Two bands of one spin meet at the edge.", "Holes: 1.44 mₑ along b, 190 along a and 14000 normal to the ab plane, with a harmonic mean of 4.30. Their density-of-states mass, with all bands and valleys, is 10.2 mₑ. At the edge's own wavevector, the next band of its spin lies 0.01 eV lower. Among the states within 0.1 eV of the edge, that vertical distance falls to zero.", "The magnetic cell is twice as large as the crystal's primitive cell. That folds the bands, so the next band can be the same one, brought from another wavevector.", "The remaining notes are on the crystal's structure and ground state.", "The crystal's relaxation moved far from the starting structure."], "on_the_method": {"known_error": "We have no test on magnets or on bands as narrow as its electrons' and holes', whose masses depend strongly on the functional and the U, and whose real carriers often hop as small polarons."}}, "run_times": {"this_property": ["r²SCAN+U+rVV10 single point with band energies, 10 runs (112 atoms, 48 k-points, spin-polarised): from 2.4 min (bands at 37 k-points) to 8.7 min (bands at 160 k-points) on 16 vCPUs (AMD EPYC), summing to 52 min.", "BoltzTraP2, band interpolation and Boltzmann transport (112 atoms, 28 bands, 555 irreducible k-points): 6 s on 4 vCPUs (AMD EPYC).", "Together these used 14 vCPU-hours."]}}